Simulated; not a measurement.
{"formula": "Ba5As4", "space_group": "Cmce", "property": "large polarons", "method": {"name": "r²SCAN+rVV10, by Fröhlich's model and Feynman's solution of it, from the band masses, the Born charges and the vibrations at Γ, with the response to a field in r²SCAN", "program": "dft", "known_error": "In our tests on six simple semiconductors and halides, the electrons' coupling lay within 20% of the value that follows from measurements in five (listed by Devreese, arXiv:cond-mat/0004497) and was half of it in CuCl (whose measured phonon we took from memory), and holes, edges of d or f bands and compounds of Pb, Bi or Po weren't tested."}, "notes": ["Spin–orbit coupling is left out. Where an edge is made of the levels of As, other than s levels, it can change that carrier's mass severalfold, and the other values change with the mass.", "Masses are in electron masses, at the polar phonons' energy from each band edge, and α is the Fröhlich coupling. The model leaves out short-range forces, which can trap a carrier whatever its α.", "Here k is in the reciprocal vectors of the cell that is given."], "caution": "Some of these results are doubtful; see the notes after them.", "values": {"electron_frohlich_coupling": null, "electron_polaron_binding_meV": null, "electron_polaron_mass_m_e": null, "hole_frohlich_coupling": 1.55, "hole_polaron_binding_meV": 27, "hole_polaron_mass_m_e": 0.92, "mean_longitudinal_polar_phonon_meV": 17}, "structure": {"cell": {"a": 16.849, "b": 8.544, "c": 8.618}, "sites": [["Ba", "4a", 0, 0, 0], ["Ba", "16g", 0.1469, 0.1689, 0.3357], ["As", "8d", 0.198, 0, 0], ["As", "8f", 0, 0.1051, 0.6042]], "relaxed_in": "r²SCAN+rVV10", "starting_structure": "a calculated one from the Open Quantum Materials Database"}, "ground_state": {"method": "r²SCAN+rVV10", "program": "dft", "energy_above_hull_meV_per_atom": 0, "magnetic_order": "none"}, "notes_on_the_results": {"notes": ["ε∞ is 8.88 and ε₀ is 20.8, and 1/ε∞ − 1/ε₀, as a mean over directions, is 0.0644. The longitudinal polar modes that screen most lie between 11 and 21 meV.", "Electrons, at a point near k = (0, 0.46, 0): the conductivity mass is 1.2, and α uses ⟨√m⟩² = 1.2. Summed over the polar modes, α is 2.10, and with a mean phonon of 17 meV the length √(ħ/2mω) is 13.5 Å. The polaron is bound by 36.5 meV, and its mass is 2.4. With the band's anisotropy, the coupling adds to the polaron's mass, to first order, as α = 3.46 would in a round band. By direction and band, the masses run from about 0.39 to 6.2 or more, so one mass stands for them only roughly. The conductivity mass and the polaron's mass are unsure, since they depend on how the band is interpolated and averaged between the calculated directions. The band is no ellipsoid, and by a rough estimate its warping could change the polaron's mass by over a fifth. None of these numbers for the electrons counts as a value, since in r²SCAN+rVV10 another valley at the zone-boundary point k = (0.5, 0.5, 0.5), or a flat stretch of the band, lies within 0.05 eV of their edge, and the model leaves that out.", "Holes, at Γ: the conductivity mass is 0.65, and α uses ⟨√m⟩² = 0.72. Summed over the polar modes, α is 1.55, and with a mean phonon of 17 meV the length √(ħ/2mω) is 17.5 Å. The polaron is bound by 27.3 meV, and its mass is 0.92. With the band's anisotropy, the coupling adds to the polaron's mass, to first order, as α = 1.84 would in a round band. By direction and band, the masses run from about 0.37 to 2.3 or more, so one mass stands for them only roughly.", "Each band within 0.12 eV of an edge is calculated out to 0.4 Å⁻¹ from it, and interpolated smoothly between the calculated directions. The conductivity mass is from the carriers' mean squared speed in those bands, by Boltzmann's weights. Their kT is set to two fifths of the phonons' energy, so that a parabolic band's current would be carried at that energy.", "For the coupling and the range of masses, a band is taken as a parabola in each direction, which understates α and the polaron's mass where it flattens further out. Where it doesn't reach the phonons' energy, the parabola is fitted where it comes nearest to that, and is rough. In the coupling, a split-off band counts by its Boltzmann factor at 300 K, or is left out if it's over 0.04 eV away and flat in some direction. A polaron's mass is the conductivity mass times the factor that Feynman's whole solution gives for the ellipsoid that best fits its band.", "With so narrow a calculated gap, ε∞ and a light band's mass can be far off, and the polarons' values with them.", "The remaining notes are on the crystal's structure and ground state.", "At its size, the gap in r²SCAN+rVV10 is typically 20 to 40% too narrow, by our tests, and can be under half the real one."]}, "run_times": {"this_property": ["r²SCAN+rVV10 finite-difference Γ-point phonons with their ground state (18 atoms, 36 k-points): 2.9 min on 16 vCPUs (Intel Xeon).", "r²SCAN DFPT permittivity and Born charges with their ground state (18 atoms, 36 k-points, further k-points of its own for the field's response): 65 s on 16 vCPUs (Intel Xeon).", "r²SCAN+rVV10 single point with band energies, 5 runs (18 atoms, 36 k-points): from 8 s (bands at 4 k-points) to 58 s (bands at 98 k-points) on 16 vCPUs, summing to 1.8 min.", "Together these used 93 vCPU-minutes."]}}